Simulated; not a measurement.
{"formula": "Cs2Tl2MnCl6", "space_group": "C2/m", "property": "refractive index and optical absorption", "method": {"name": "r²SCAN+U+rVV10 by independent particles, moved to HSE06's gap, without excitons, local fields, phonons or spin–orbit coupling", "program": "dft", "known_error": "We have no test on magnets, and in our tests on 54 other crystals with direct gaps over 1.2 eV, it missed the refractive index measured below the gap by 3% on average."}, "notes": ["In a magnet one shift for all transitions is crude, and those within an ion's own shell, which colour many such crystals, are missing. If p, d or f levels of Tl form a band edge, spin–orbit coupling mixes them, which can brighten a weak or forbidden transition, though not one that parity forbids, and can shrink the spread between polarisations.", "Spin–orbit coupling, which is left out, narrows the band gap by an estimated 0.22 eV, and may move the onsets by as much.", "The onsets share the error of HSE06's gap. In our tests on 44 magnetic insulators of 3d metals, HSE06 missed the measured gap, mostly an edge of absorption, by 0.7 eV on average, and was usually too wide.", "Coordinates of k are in the reciprocal axes of the conventional cell.", "The remaining notes are on the crystal's structure and ground state.", "In our tests on five chlorides and bromides, the gap in r²SCAN with a U was up to 1.5 eV too narrow.", "With spin–orbit coupling a gap in r²SCAN+U+rVV10 is usually too narrow, so it needn't be nearer the real one than the gap without.", "r²SCAN+U+rVV10 can choose the wrong magnetic order, or give one to a crystal that really has none."], "caution": "The crystal's structure or ground state is in some doubt; see the notes after the results.", "values": {"refractive_index_at_long_wavelengths": 1.8, "electronic_permittivity": 3.23, "refractive_index_at_589_nm": 1.84, "refractive_index_at_589_nm_by_polarisation": {"at 47° from a": 1.82, "at 25° from c": 1.85, "along b": 1.85}, "birefringence_at_long_wavelengths": 0.033, "birefringence_at_589_nm": 0.036, "abbe_number": 27, "onset_of_direct_absorption_at_1_per_μm_eV": 4.45, "onset_above_band_gap_eV": 0.28, "onset_of_direct_absorption_at_10_per_μm_eV": 5.16, "direct_absorption_at_589_nm_per_μm": 0, "efficiency_of_an_ideal_solar_cell_0.5_μm_thick_by_direct_absorption_percent": 0.0}, "structure": {"cell": {"a": 8.546, "b": 13.3, "c": 6.953, "beta": 111.72}, "sites": [["Cs", "4g", 0, 0.3478, 0], ["Tl", "4h", 0, 0.1806, 0.5], ["Mn", "2a", 0, 0, 0], ["Cl", "4i", 0.1643, 0, 0.7569], ["Cl", "8j", 0.2026, 0.1352, 0.2231]], "relaxed_in": "r²SCAN+U+rVV10 (U = 1.7 eV on Mn)", "starting_structure": "a calculated one from the Alexandria database"}, "ground_state": {"method": "r²SCAN+U+rVV10", "program": "dft", "energy_above_hull_meV_per_atom": 90, "magnetic_order": "ferromagnetic", "kind_of_order_is_decided_in_this_method": false}, "notes_on_the_results": {"notes": ["Every transition is moved up by 0.69 eV, which makes the least direct gap 4.16 eV, as in HSE06. That is also its band gap.", "The transition across r²SCAN+U+rVV10's least direct gap, at a point near k = (0.61, 0, −0.06), is weak: its Kane energy 2|p|²/m is 0.03 eV, as a mean over polarisations. The first transition at that point whose mean Kane energy is 1 eV or more lies 1.42 eV higher.", "Some polarisation reaches 1 per μm at 4.39 eV, and at 4.68 eV all of them do, a spread of 0.29 eV. The first polarisation lies at 52° from a and the last at 20° from a, 71° apart.", "Up to 11 eV, the mean ε₂, smoothed by 0.1 eV, has peaks of 3.9 at 6.4 eV, 4.5 at 7.0 eV, 2.7 at 9.0 eV and 2.9 at 10.3 eV.", "The remaining notes are on the crystal's structure and ground state.", "The magnetic order is undecided, since the lowest states are too close to rank with confidence."]}, "run_times": {"this_property": ["HSE06 single point with band energies (11 atoms, 20 k-points, bands at 7 k-points, spin-polarised): 17 s on 16 vCPUs (AMD EPYC).", "r²SCAN+U+rVV10 single point with independent-particle optics (11 atoms, 120 k-points, 60-point k-mesh for the optics, 122 bands, k·p interpolation between the k-points, spin-polarised): 29 s on 16 vCPUs (AMD EPYC).", "r²SCAN+U+rVV10 single point with independent-particle optics (11 atoms, 120 k-points, 1 k-point for the optics, 31 empty bands, spin-polarised): 24 s on 16 vCPUs (AMD EPYC).", "Together these used 19 vCPU-minutes."]}}